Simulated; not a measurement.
{"formula": "CsErZnSe3", "space_group": "Cmcm", "property": "point defect", "of": {"defect": "Zr on Er's site"}, "method": {"name": "r²SCAN+rVV10 supercell at one k-point, searched from several starting structures in PBEsol, corrected for its size, and set against HSE06's band edges", "program": "VASP 6.6.1, with our DFT code for the band edges and the permittivity, and pydefect 0.10.1 for the correction"}, "notes": ["Charges from +1 to −1 were calculated, in a supercell of 48 atoms whose images lie 10.0 Å apart. There, at one mean-value k-point, away from Γ, VASP relaxed eleven defect structures with PBEsol, and then, with r²SCAN+rVV10, the best at each charge that the defect held. A relaxation stops, often at its first step in the second functional, once it is predicted to gain under 4 meV more in the first or 8 meV in the second, and that gain is counted. One that runs out of steps may have up to 50 meV left. The size correction (after Kumagai and Oba) uses a static permittivity of 6.7 to 12.3 by axis.", "Where Zr has a partly filled d or f shell, its levels are less sure, since r²SCAN misplaces such a shell.", "Each charge's spin was chosen at a k-point that splits degenerate levels, and in PBEsol unless another came close there, so a higher one may be the true one. Only the nearest neighbours are listed, so longer bonds may be left out. HSE06 often makes so wide a gap too narrow, by a few tenths of an eV or, in the widest, by over 2 eV, so levels may lie further from one edge or both than is given, and one just inside the true gap may be missed. The edges' error also passes into the formation energies of charged states, and of those with a shallow or localised carrier.", "The remaining notes are on the crystal's structure and ground state.", "Er is calculated as trivalent, with its 4f electrons held in the core, so their moment and levels are left out. Its PAW file is pslibrary's, regenerated with an added f projector that was set by agreement with VASP.", "The gap in r²SCAN+rVV10 is usually too narrow, but the 4f levels that are left out, above all Pr's and Tb's, can really lie inside a wide gap, and make the real one narrower still."], "structure": {"cell": {"a": 4.092, "b": 15.799, "c": 10.8}, "sites": [["Cs", "4c", 0, 0.2587, 0.25], ["Er", "4a", 0, 0, 0], ["Zn", "4c", 0, 0.5407, 0.25], ["Se", "4c", 0, 0.946, 0.25], ["Se", "8f", 0, 0.3817, 0.5564]], "relaxed_in": "r²SCAN+rVV10", "starting_structure": "a measured one from the Crystallography Open Database"}, "values": {"host_band_gap_eV": 3.05, "stable_charges": [1, 0, -1], "transition_levels": [{"charges": "+1/0", "above_valence_band_eV": 1.99, "below_conduction_band_eV": 1.06}, {"charges": "0/-1", "above_valence_band_eV": 2.79, "below_conduction_band_eV": 0.26}], "formation_energy_with_fermi_level_at_valence_band_top_eV": {"+1": -1.44, "0": 0.55, "-1": 3.34}, "formation_energy_with_fermi_level_in_mid_gap_eV": 0.09, "growth_for_these_energies": {"favours_the_defect": "most", "chemical_potentials_from_elements_at_0_K_eV": {"Zr": -1.7, "Er": -3.38}, "in_equilibrium_with": ["solid ZnSe from the Materials Project", "solid ZrZn₁₂ from Alexandria", "solid Cs₂Zn₃Se₄ (structure by analogy)", "solid CsZr₂Se₄ from our own calculations"]}, "unpaired_electrons_outside_4f_shells": {"+1": 0, "0": 1, "-1": 2}, "capture_of_a_carrier": {"charge_before": 0, "captures": "hole", "zero_phonon_line_eV": 1.99, "relaxation_energy_eV": 0.33, "mean_phonon_energy_meV": 22, "huang_rhys_factor": 14.8, "classical_barrier_to_nonradiative_capture_eV": 2.07, "emission_peak_if_radiative_eV": 1.65, "emission_width_at_300_K_eV": 0.32}}, "ground_state": {"method": "r²SCAN+rVV10", "program": "our DFT code", "energy_above_hull_meV_per_atom": 0, "magnetic_order_without_4f_moments": "none"}, "notes_on_the_results": {"notes": ["Aligned by the mean electrostatic potential, HSE06's valence-band top lies 0.29 eV below r²SCAN+rVV10's, and its conduction-band bottom 0.19 eV above r²SCAN+rVV10's, whose gap is 2.57 eV with the supercell's settings. The 4f electrons of Er are held in the core, so any band edge, level or trapping that they would bring is left out. Unless it is said below, a deep level stays put while those edges move, so its depth changes by that edge's shift.", "At a charge of +1, it has 6 Se at 2.72 to 2.76 Å and 4 Zn at 3.45 Å, where Er had 6 Se at 2.84 Å and 4 Zn at 3.45 Å. At a charge of 0, with one unpaired electron and 88% of the atoms' spin on one Zr, it has 6 Se at 2.79 Å and 4 Zn at 3.42 to 3.45 Å, where Er had 6 Se at 2.84 Å and 4 Zn at 3.45 Å. At a charge of −1, with two unpaired electrons and 78% of the atoms' spin on one Zr, it has 6 Se at 2.81 to 2.85 Å and 4 Zn at 3.42 to 3.45 Å, where Er had 6 Se at 2.84 Å and 4 Zn at 3.45 Å.", "At a charge of 0 the defect can capture a hole from the valence-band top, which frees 1.99 eV. The atoms then move, by 1.9 amu^½ Å in mass-weighted distance, and give 0.33 eV to phonons, so the emission peaks at 1.65 eV. Of that relaxation, 0.16 eV is the correction for the cell's size, mostly for the ions' polarisation beyond it. The motion and its forces are only those within the cell. By the forces that set off that motion, the phonons' mean energy is 22 meV, and so the Huang–Rhys factor is 15. That makes the band 0.20 eV wide at half its height in the cold, and 0.32 eV at 300 K. The two states' parabolas cross 2.1 eV up, which is the classical barrier to capture without light. Any error in HSE06's gap passes into these energies. Stiff modes rule the phonons' mean energy, so the Huang–Rhys factor is a lower bound. This isn't the light of a transition within Zr's own d or f shells, which wasn't calculated. In our tests in GaN, this method's emission peaks were 0.15 to 0.9 eV too low.", "With the Fermi level less than 1.44 eV above the valence-band top its energy is below zero, so it would form until it had pushed the Fermi level back."], "on_the_method": {"known_error": "Twenty donors' levels were 0.15 eV from measured ones on average, but the seven deeper than 0.1 eV were 0.4 off and the worst 1.4; formation energies were 0.5 eV off for Schottky and Frenkel pairs, nearly all in halides, and a like calculation of neutral oxygen vacancies was 0.8 eV off."}}, "run_times": {"this_property": ["Our DFT code, r²SCAN single point, 2 runs (12 atoms): 16 s (48 k-points) and 25 s (120 k-points) on 4 vCPUs (Intel Xeon).", "Our DFT code, r²SCAN single point with band energies (12 atoms, 48 k-points, bands at 49 k-points): 9 s on 16 vCPUs (AMD EPYC).", "Our DFT code, r²SCAN single point with band energies (12 atoms, 48 k-points, bands at 8 k-points): 17 s on 4 vCPUs (Intel Xeon).", "Our DFT code, HSE06 single point with band energies (12 atoms, 48 k-points, bands at 1 k-point): 5.4 min on 16 vCPUs (Intel Xeon).", "Our DFT code, r²SCAN single point with band energies (12 atoms, 81 k-points, bands at 4 k-points): 59 s on 4 vCPUs (Intel Xeon).", "Our DFT code, r²SCAN DFPT Γ-point phonons, permittivity and Born charges with their ground state (12 atoms, 81 k-points, 768-point k-mesh for the field's response in a reduced basis): 32 min on 16 vCPUs (Intel Xeon).", "pydefect, finite-size charge corrections, 13 runs: 1 to 3 s each on 4 vCPUs (AMD EPYC), summing to 26 s.", "Its runs, timed or not, include those on the perfect crystal, and any on an element, but not those behind its hull of competing phases."]}}